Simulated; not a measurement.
{"formula": "Ga2AlCrS6", "space_group": "C2/c", "property": "lattice thermal conductivity", "of": {"temperature_K": 600}, "method": {"name": "the phonons' Boltzmann equation with three-phonon, four-phonon and isotope scattering but none by spins, and wave-like tunnelling between branches, on forces from r²SCAN", "program": "The DFT code, phono3py 4.13 and FourPhonon 1.3, with our own scripts for the force constants", "known_error": "In our test of r²SCAN near 300 K on 7 crystals with such strongly damped phonons, it was typically a factor of 1.4 from the measured value, and mostly too low. None of those was a metal or a magnet, or held hydrogen."}, "notes": ["The crystal is taken as perfectly ordered, and any mixing of its elements on one kind of site, as in a solid solution, would usually lower the conductivity, and greatly if their masses differ widely.", "The conductivity is a mean over directions, for the perfect lattice as it is at 0 K, whether or not that survives to this temperature.", "The force constants were fitted to the forces in 36 randomly displaced supercells, with Born charges found by perturbation theory with PBEsol+U, on the crystal as relaxed in that, with a U of 2.8 eV on Cr.", "The forces are those of the antiferromagnetic state that was calculated, at 0 K. Heat that the spins carry is left out, and so is their scattering of phonons. That scattering would lower the lattice's part, above all where the spins are disordered. In our test at 300 K, MnF₂, MnO and MnTe, and NiO and Fe₂O₃ with a U, came out at 0.7 to 1.4 times their measured conductivities, but Cr₂O₃ at 3.4 times.", "The strongest bonds set the cubic forces' share, which says little of a loosely held atom.", "The carriers' medians are weighted by the heat that each mode carries, and that of the free path needn't be the product of the other two. These medians follow whichever modes still carry the heat, so more scattering can raise them.", "Branches are counted from the lowest at each wavevector.", "The phonons' mesh has 350 wavevectors, and a listed mode's share of the heat is that of all its equivalent wavevectors together. The modes nearest Γ also stand for the longer waves that the mesh misses, so their shares, and those of the lowest frequencies, depend on the mesh.", "Tunnelling between branches is in the conductivity, and is left out of the shares of the heat and of the medians.", "An element's sites are numbered in the order in which the structure lists them.", "The heat capacity and the diffusivity too are the vibrations' alone.", "Wavevectors q are in the reciprocal axes of the conventional cell.", "The remaining notes are on the crystal's structure and ground state.", "r²SCAN can choose the wrong magnetic order, or give one to a crystal that really has none."], "caution": "Some of these results are doubtful; see the notes after them.", "structure": {"cell": {"a": 11.611, "b": 10.672, "c": 6.2, "beta": 100.48}, "sites": [["Ga", "8f", 0.1836, 0.0939, 0.3001], ["Al", "4e", 0, 0.7604, 0.25], ["Cr", "4e", 0, 0.4113, 0.25], ["S", "8f", 0.1099, 0.413, 0.6221], ["S", "8f", 0.1199, 0.2649, 0.1018], ["S", "8f", 0.1282, 0.0893, 0.63]], "relaxed_in": "r²SCAN", "starting_structure": "a calculated one from the Alexandria database"}, "values": {"conductivity_W_per_m_K": 3.1, "conductivity_by_axis_W_per_m_K": {"a": 2.5, "b": 2.8, "c": 3.8}, "isotopically_pure_conductivity_W_per_m_K": 3.1, "conductivity_in_100_nm_grains_W_per_m_K": 1.9, "conductivity_by_axis_within_one_100_nm_grain_W_per_m_K": {"a": 1.6, "b": 1.8, "c": 2.4}, "frequency_below_which_heat_is_carried_in_100_nm_grains_cm-1": {"50%": 58, "90%": 153}, "percent_of_heat_by_the_lowest_three_branches_in_100_nm_grains": 79, "lattice_thermal_diffusivity_mm2_per_s": 1.4, "isochoric_heat_capacity_MJ_per_m3_K": 2.12, "heat_carriers": {"median_free_path_nm": 65, "median_speed_km_per_s": 3.7, "median_lifetime_ps": 15, "percent_of_heat_capacity_that_carries_half_the_heat": 0.26}, "frequency_below_which_heat_is_carried_cm-1": {"50%": 51, "90%": 104}, "percent_of_heat_by_frequency_cm-1": {"0 to 40": 34, "40 to 60": 35, "60 to 80": 19, "80 to 100": 2, "100 to 120": 2, "120 to 140": 2, "140 to 160": 1, "160 to 180": 1, "over 180": 4}, "percent_of_heat_by_branch": {"1": 23, "2": 38, "3": 26, "4": 0, "5": 1, "6": 1, "7 to 60": 11}, "modes_that_carry_the_most_heat": [{"branch": 3, "at": "q = (0, 1/5, 0)", "equivalent_wavevectors": 2, "frequency_cm-1": 40, "speed_km_per_s": 6.3, "lifetime_ps": 29, "percent_of_heat": 4.5}, {"branch": 3, "at": "q = (0, 0, 1/7)", "equivalent_wavevectors": 2, "frequency_cm-1": 51, "speed_km_per_s": 6.4, "lifetime_ps": 19, "percent_of_heat": 4.0}, {"branch": 2, "at": "q = (1/5, 1/5, 0)", "equivalent_wavevectors": 4, "frequency_cm-1": 31, "speed_km_per_s": 3.8, "lifetime_ps": 39, "percent_of_heat": 3.8}, {"branch": 3, "at": "q = (1/5, 0, 0)", "equivalent_wavevectors": 2, "frequency_cm-1": 36, "speed_km_per_s": 6.1, "lifetime_ps": 26, "percent_of_heat": 3.5}, {"branch": 2, "at": "q = (0, 1/5, 1/7)", "equivalent_wavevectors": 4, "frequency_cm-1": 40, "speed_km_per_s": 4.0, "lifetime_ps": 28, "percent_of_heat": 3.4}, {"branch": 3, "at": "q = (1/5, 0, −1/7)", "equivalent_wavevectors": 2, "frequency_cm-1": 59, "speed_km_per_s": 6.4, "lifetime_ps": 19, "percent_of_heat": 3.4}, {"branch": 2, "at": "q = (0, 1/5, 0)", "equivalent_wavevectors": 2, "frequency_cm-1": 26, "speed_km_per_s": 4.1, "lifetime_ps": 48, "percent_of_heat": 3.2}, {"branch": 2, "at": "q = (0, 0, 1/7)", "equivalent_wavevectors": 2, "frequency_cm-1": 31, "speed_km_per_s": 3.9, "lifetime_ps": 40, "percent_of_heat": 3.1}], "heat_capacity_weighted_anharmonic_linewidth_percent_of_frequency": 4.9, "that_linewidth_without_four_phonon_scattering_percent": 2.7, "cubic_forces_at_classical_thermal_displacements_percent_of_harmonic": 23, "four_phonon_percent_of_heat_carrying_phonons_scattering": 14, "tunnelling_percent_of_conductivity": 13}, "ground_state": {"method": "r²SCAN", "program": "dft", "energy_above_hull_meV_per_atom": 40, "magnetic_order": "antiferromagnetic"}, "notes_on_the_results": {"notes": ["The conductivity would be 21% higher without four-phonon scattering, and unchanged in the relaxation-time approximation.", "Our own correction for the longest sound waves, which phono3py's mesh samples poorly, gives 19% of the conductivity.", "The grains' walls are taken to scatter every phonon. The conductivity in grains includes 0.39 W/(m K) of tunnelling, which was calculated again with the walls' scattering added to the modes' widths. The values by axis within one grain include tunnelling.", "Tunnelling isn't calculated again for the mean values without four-phonon scattering and with one isotope of each element, but is held at 0.39 W/(m K).", "By the fitted force constants, the lowest optical mode at Γ is 90 cm⁻¹, with 58% of its kinetic energy on Ga and 32% on S (17% on S3 and 12% on S2); and the lowest mode of the waves that double the cell, at q = (1/2, 1/2, 0), is 64 cm⁻¹, with 39% of its kinetic energy on Ga, 39% on S (18% on S1 and 12% on S2) and 16% on Cr. A mode can be low because its atoms are heavy, so these shares needn't show which atom is held most loosely.", "At 600 K its phonons are strongly damped. Heat then also shifts their frequencies, which is left out, and can change the value by a third or more.", "A separate calculation of its harmonic spectrum, by frozen waves, found no imaginary mode at its own wavevectors.", "The remaining notes are on the crystal's structure and ground state.", "Without a U, the gap in r²SCAN of a compound with moments on an open d shell can be several times too narrow."]}, "run_times": {"this_property": ["Drawing of randomly displaced supercells: 2 s on 4 vCPUs (AMD EPYC).", "r²SCAN single point, 40 runs (spin-polarised): from 32 s (120 atoms, 3 k-points) to 3.7 min (200 atoms, 2×2×2 k-mesh) on 16 vCPUs (AMD EPYC), summing to 55 min.", "PBEsol+U single point, 2 runs (40 atoms, spin-polarised): 11 s (16 k-points) and 19 s (54 k-points) on 16 vCPUs (AMD EPYC).", "PBEsol+U relaxation (40 atoms, 16 k-points, spin-polarised, 6 steps): 19 s on 16 vCPUs (AMD EPYC).", "PBEsol+U single point with band energies, 3 runs (40 atoms, 54 k-points, spin-polarised): from 19 s (bands at 10 k-points) to 48 s (bands at 63 k-points) on 16 vCPUs (AMD EPYC), summing to 98 s.", "PBEsol+U DFPT permittivity and Born charges with their ground state (40 atoms, 45 k-points, further k-points of its own for the field's response, spin-polarised): 3.5 min on 16 vCPUs (AMD EPYC).", "phono3py and FourPhonon, phonon Boltzmann transport with three-phonon scattering and randomly sampled four-phonon processes, after a fit of force constants to given forces (20 atoms, 350 three-phonon q-points): 4.9 min on 16 vCPUs (AMD EPYC).", "Together these used 18 vCPU-hours."]}}